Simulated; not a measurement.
{"fragment": "Ru(EtCp)2", "formula": "RuC14H18", "covered_by": "H*, 8 in the cell, or 5.0 a nm²", "abbreviations": {"EtCp": "ethylcyclopentadienyl, C7H9"}, "face": "Ru(0001)", "about": "Part of a network of reactions for the thermal atomic layer deposition of Ru on itself. The slab was cut from the crystal at rev-vdW-DF2's lattice (a = 2.711, c = 4.276 Å), and is 6.4 Å thick, with its lowest 50% of atoms held. In rev-vdW-DF2's tests of this slab with Cl, CO and an adatom, a finer k-mesh than the energies' moved an energy of adsorption by up to 0.01 eV (0.5%), a wider cell (where the site was the same) by 0.01 eV (0.6%), and more held layers by 0.07 eV (3.3%), where the percentages are of those energies' mean size.", "method": "Plane-wave PAW DFT in our DFT code. rev-vdW-DF2 made the structures and vibrations, from starts that learned potentials proposed, and r²SCAN+rVV10, optB88-vdW and RPBE are single points on those structures. optB88-vdW is close kin to rev-vdW-DF2, so their agreement shows little. RPBE has no dispersion, so it binds large fragments too weakly, to the slab and to each other. A star marks what is adsorbed. Energies are electronic, with no zero-point energy unless they say so. PET-MAD ran with D3 dispersion. The slab is Ru100, with its lowest 50 atoms held, in a cell of 1.59 nm² by 27.5 Å, with a dipole correction. Its k-mesh is 2×2 shifted for structures and 3×3 shifted for energies, which are extrapolated from a Gaussian smearing of 0.2 eV. Each energy had a search for lower electronic states. rev-vdW-DF2's also tested for a magnet, and the other methods have spin only where it found one. In a bond or a structure the slab's atoms are marked (s) and the layer's (l), and z is from the slab's highest atom under the layer alone. Atoms count as bonded within 1.22 times the sum of their covalent radii plus 0.1 Å, and hollows of different stacking aren't told apart. Wavenumbers are with the slab held still, so by the reduced mass the stretch of a bond to one of its atoms is too low, by up to about half where that atom is much the lighter. The layer is held still too, so the stretch of a heavy atom's bond to one of its light atoms can be several times too low. The layer's copies are spectators, and whatever the equation names is added to them. Every structure has that same count, which stay whole on the slab but are arranged anew, and its energy is taken against the layer alone, as its own search arranged it, which needn't be the lowest way. What is added can squeeze the spectators into the rest of a small cell, which can cost more than on a wide face at this coverage. Only a metal atom that is added, bare or in a complex, may bond to spectators, and not if one of its ligands is their like. Any other bond to one counts as another species, and so as another step. Whether such a layer would form, or last at a process's temperature, isn't tested here.", "the_layer_alone_in_rev-vdW-DF2": {"copies_by_their_bonds": {"H to 3 Ru": 8}}, "known_errors": ["Against 9 binding energies of H, O and small molecules on Ru, Rh and Ir, derived from measurements, the mean absolute error was 0.33 eV (29% of the mean size) in rev-vdW-DF2, 0.49 (43%) in r²SCAN+rVV10, 0.33 (29%) in optB88-vdW and 0.29 (25%) in RPBE. In rev-vdW-DF2, all of them were too strong. RPBE's error is mostly that of NH₃ and two alkanes, which it binds too weakly or not at all. In rev-vdW-DF2, 7 differences between them of over 0.2 eV (0.61 on average) were 25% off, and 100% had the right sign. So rev-vdW-DF2 missed our pass mark (0.2 eV and 25%, with differences under 50% off and 85% right in sign). Trends between faces are barely tested. No measured case had a halogen, a precursor or a large ligand, or was on Mo or a compound.", "In all 26 whole reactions that were checked against tabulated enthalpies (of metal halides, carbonyls and RuO₄), all four methods put the way from the gaseous precursor to the film too far uphill, by a mean 1.6 to 1.9 eV a molecule (47% to 57% of the mean size). Their spread doesn't show this error, and how it's shared among the steps is unknown.", "That check is of clean faces. Among spectators only two values were checked, water's binding among O on Ru and CO's barrier to burning among O on Rh (with 0.44 of a layer, against the measured 0.5), and the mean absolute error was 0.18 eV (20% of the mean size) in rev-vdW-DF2, 0.33 (37%) in r²SCAN+rVV10, 0.18 (21%) in optB88-vdW and 0.27 (30%) in RPBE. These are too few for a pass.", "A lower arrangement may exist. A fragment that is no step's reactant has seldom had such a start.", "Of 161 random states and tops on covered faces, a search twice as long from another seed found one lower by over 0.1 eV for 29 (18%), by 1.12 eV at most, and only a higher one for 25. It found one for 1 of the 2 that had none.", "In 14 random cases with no spin in the narrower cells, VASP's r²SCAN+rVV10 gave the saddles' heights over their two ends within 0.008 eV of this program's on average (1.0% of their mean size), and 0.04 eV at worst."], "search": "The learned potential PET-MAD relaxed 56 starts, and then 32 changes to the lowest. The starts brought the free molecule down onto the layer or into a hole in it, or took its poses from the clean face, so a lower form may lie behind a barrier. Another learned potential relaxed the lowest again. DFT relaxed 6 of the proposed structures.", "reaction": "Ru(EtCp)2(g) → Ru(EtCp)2*", "its_energy_eV": {"covered": {"rev-vdW-DF2": -1.43, "r²SCAN+rVV10": -1.8, "optB88-vdW": -1.45, "RPBE": 0.6, "range": "2.40 eV, 182% of their mean size (0.37 eV without RPBE)", "signs": "differ, but only by RPBE's"}, "clean": {"rev-vdW-DF2": -1.45, "r²SCAN+rVV10": -1.83, "optB88-vdW": -1.45, "RPBE": 0.58}}, "rise_from_the_clean_face_eV": {"rev-vdW-DF2": 0.03, "r²SCAN+rVV10": 0.04, "optB88-vdW": 0.01, "RPBE": 0.03, "range": "0.03 eV, of values near zero (0.03 eV without RPBE)", "signs": "too near zero to tell"}, "in_rev-vdW-DF2": {"bonded": "C to 1 Ru (×3); H to 1 Ru", "bonded_on_the_clean_face": "C to 1 Ru (×3); H to 1 Ru", "bonds_to_the_slab_Å": {"C28–Ru(s)": [2.37], "C30–Ru(s)": [2.32], "H31–Ru(s)": [1.94], "C32–Ru(s)": [2.42]}, "own_bonds_Å": {"C2–C6": 1.53, "Ru1–C9": 2.21, "C6–C9": 1.5, "Ru1–C10": 2.18, "C9–C10": 1.44, "Ru1–C12": 2.17, "C10–C12": 1.43, "Ru1–C14": 2.17, "C12–C14": 1.44, "Ru1–C16": 2.18, "C9–C16": 1.44, "C14–C16": 1.43, "C18–C22": 1.52, "Ru1–C25": 2.21, "C22–C25": 1.5, "Ru1–C26": 2.2, "C25–C26": 1.43, "Ru1–C28": 2.18, "C26–C28": 1.45, "Ru1–C30": 2.22, "C28–C30": 1.49, "C30–H31": 1.15, "Ru1–C32": 2.2, "C25–C32": 1.45, "C30–C32": 1.49}, "bader_charge_e": 0.05, "bader_charges_e": {"Ru1": 0.64, "C2": 0.02, "C6": 0.07, "C9": -0.08, "C10": -0.11, "C12": -0.1, "C14": -0.1, "C16": -0.11, "C18": 0.03, "C22": 0.06, "C25": -0.07, "C26": -0.11, "C28": -0.21, "C30": -0.26, "C32": -0.21}, "work_function_eV": {"the_layer_alone": 5.3, "with_it": 3.99}, "wavenumbers_cm-1": "32 37 45 50 53 58 82 94 103 128 142 178 197 228 238 255 279 342 362 375 391 408 429 441 462 523 543 579 593 604 616 720 745 762 765 770 808 812 819 833 839 855 877 889 893 900 966 977 1006 1012 1030 1038 1044 1047 1059 1060 1075 1119 1141 1190 1214 1225 1244 1245 1272 1290 1297 1343 1348 1358 1364 1365 1381 1404 1421 1434 1436 1447 1448 1454 1455 2391 2871 2904 2929 2932 2936 2946 2990 2997 3009 3018 3068 3084 3124 3130 3141 3143 3148", "to_the_nearest_spectators_Å": ["H24–H(l) 2.32", "H24–H(l) 2.65", "H4–H(l) 2.76"], "structure_Å": "Ru1 0.00 0.00 4.09; C2 -3.89 0.37 3.79; H3 -3.35 -0.25 3.05; H4 -4.74 0.82 3.27; H5 -4.28 -0.29 4.57; C6 -2.98 1.45 4.37; H7 -2.67 2.15 3.57; H8 -3.55 2.06 5.10; C9 -1.75 0.93 5.06; C10 -1.54 -0.40 5.58; H11 -2.25 -1.22 5.51; C12 -0.25 -0.45 6.20; H13 0.19 -1.32 6.69; C14 0.36 0.84 6.06; H15 1.34 1.13 6.43; C16 -0.56 1.68 5.36; H17 -0.39 2.72 5.08; C18 2.86 -2.88 4.40; H19 3.10 -3.87 4.80; H20 3.70 -2.57 3.76; H21 2.79 -2.18 5.25; C22 1.56 -2.92 3.61; H23 0.74 -3.34 4.21; H24 1.68 -3.61 2.75; C25 1.12 -1.60 3.06; C26 1.87 -0.38 3.01; H27 2.88 -0.24 3.40; C28 1.11 0.64 2.33; H29 1.34 1.71 2.33; C30 -0.17 0.03 1.88; H31 -1.15 0.64 1.91; C32 -0.14 -1.37 2.38; H33 -0.99 -2.04 2.41; Ru(s) 1.40 0.71 -0.03; Ru(s) -1.32 0.71 -0.02; Ru(s) 0.03 -1.66 -0.02; H(l) 2.76 -4.77 1.05; H(l) 0.01 -4.77 1.05; H(l) -4.03 2.28 1.04"}, "run_times": ["a search for a fragment's layers with the learned potential PET-MAD (138 atoms): 2,236 s on 16 vCPUs (AMD EPYC).", "anneals by molecular dynamics, and relaxations with a learned potential, and not DFT (108 atoms): 97 s on one shared H100.", "relaxations with a learned potential, and not DFT, 2 runs (108 to 141 atoms): 1 to 3 s each on one shared H100.", "rev-vdW-DF2 relaxation of a slab in our DFT code, 11 runs (108 to 141 atoms): 61 to 1,692 s each on 16 vCPUs (AMD EPYC).", "rev-vdW-DF2 single point on a slab in our DFT code, with a search for lower electronic states, 5 runs (108 to 141 atoms): 52 to 1,016 s each on 16 vCPUs (AMD EPYC).", "a search for a fragment's poses with the learned potential PET-MAD (133 atoms): 593 s on 16 vCPUs (AMD EPYC).", "a search for a fragment's poses among spectators with the learned potential PET-MAD, 2 runs (141 atoms): 375 to 412 s each on 16 vCPUs (AMD EPYC).", "r²SCAN+rVV10 single point on a slab in our DFT code, with a search for lower electronic states, 2 runs (108 to 141 atoms): 391 to 416 s each on 16 vCPUs (AMD EPYC).", "optB88-vdW single point on a slab in our DFT code, with a search for lower electronic states, 2 runs (108 to 141 atoms): 87 to 165 s each on 16 vCPUs (AMD EPYC).", "RPBE single point on a slab in our DFT code, with a search for lower electronic states, 2 runs (108 to 141 atoms): 66 to 98 s each on 16 vCPUs (AMD EPYC).", "rev-vdW-DF2 force constants of an adsorbate by finite differences in our DFT code, 6 runs (141 atoms): 1,113 to 1,842 s each on 16 vCPUs (AMD EPYC)."]}